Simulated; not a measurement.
{"material": "amorphous W₅₀B₄₀Ti₁₀", "nominal_atomic_percent": {"B": 40.0, "Ti": 10.0, "W": 50.0}, "how_its_cells_were_made": "The learned potential PET-MAD-S 1.6 cooled 6 melts of about 100 atoms (starting temperature 4400 to 4500 K) at 120 K/ps, with its pressure corrected to DFT's, to 45% of their starting temperature, and then to 300 K in a few ps. VASP, in r²SCAN at one k-point, without spin, then relaxed each glass's atoms and volume at 0 K. So fast a quench leaves more disorder than a real glass has, and the composition may really crystallise or unmix.", "cells": 6, "density": {"method": "The volume that VASP's r²SCAN gave after the learned potential's quench.", "known_error": "Against 31 measured amorphous metals it was 3% high on average, and its root-mean-square error in a change was 9%.", "g_per_cm3": 13.8}, "resistivity": {"method": "Calculated by the Kubo–Greenwood formula, in r²SCAN without spin, by our plane-wave PAW DFT code, at 500 eV on a shifted 3×3×3 mesh. The formula's delta function is broadened to a half-width of 0.1 eV at 1/e of its height. The cells' conductivities are averaged over the axes and then over the cells. The structure is VASP's relaxed one, with no thermal motion, so the temperature enters only by the Fermi function. Spin–orbit coupling, localisation beyond the cell, and a real sample's impurities, voids and surfaces are left out.", "known_error": "It narrowly missed our bar on 93 measured amorphous metals with under 40% of Mn, Fe and Co. It was about 10% low on average, and the root-mean-square error of the logarithm was 26% (32% among films), against 53% for one constant. By a split made afterwards, the 71 that are based on transition metals give 21% against 28%, with 83% of clearly different pairs in the right order, where our bar is 85%. All ten that measure over 300 µΩ cm came out at 0.4 to 0.7 of that. Only one of the 93 held nitrogen, and none was a boride or phosphide of an early transition metal.", "numerical_tests": "In tests on other cells, a 4×4×4 mesh moved seven resistivities by −2 to +7%. In PBEsol, 200 atoms moved three glasses' by about 1%, and raised a better conductor's by 19%. Our own sum on VASP's matrix elements agreed within 3% in three cells, in r²SCAN and PBEsol.", "cautions": ["Some of these results are doubtful; see the notes after them."], "at_300_k_microohm_cm": 180.0, "its_standard_error_over_the_cells": 8.0, "by_cell_microohm_cm": {"1": 175.0, "2": 179.0, "3": 200.0, "4": 160.0, "5": 166.0, "6": 208.0}, "at_other_broadenings_microohm_cm": {"0.05 eV": 191.0, "0.2 eV": 174.0, "0.4 eV": 167.0}, "notes_on_the_results": {"cautions": ["In cells 3 and 6, the program found no broadening at which the conductivity is level at 300 K.", "Among the checked alloys that were calculated at 100 to 200 µΩ cm, one constant did as well as this method (22%), so a small difference from another such alloy may not be real."]}}, "thermal_conductivity": {"method": "The electrons' part is from the same Kubo–Greenwood sums, in r²SCAN without spin, by our plane-wave PAW DFT code. The vibrations' part is by the harmonic theory of Allen and Feldman, in r²SCAN without spin, by our plane-wave PAW DFT code. That relaxed the atoms of cells 1 and 2 again, and found the force constants by perturbation theory, at 500 eV and Γ with the levels smeared by 0.2 eV. They were interpolated to 4×4×4 wavevectors, and the theory's delta function was given a standard deviation of 0.67 to 0.68 meV. The structure is frozen at every temperature. Anharmonicity and the long free paths of sound waves are left out.", "known_error": "It failed our check on 17 totals from laboratories, with a root-mean-square error of the logarithm of 44%, against 42% for a guess from one resistivity for all. Without one paper's three Fe–Sn films, whose values are indirect, those are 27 and 39%. By a split made afterwards, the seven non-magnetic ones, all bulk glasses of Zr or Pd, give 9 and 15%, but are too few to judge by. The electrons' part has the resistivity's error. In five non-magnetic glasses the vibrations' part was 0.4 to 0.8 of what the measured total leaves after the Wiedemann–Franz law. Only room temperature was compared.", "total_at_300_k_w_per_m_k": 4.56, "electrons_part_at_300_k_w_per_m_k": 4.09, "their_lorenz_number_v2_per_k2": 2.45e-08, "vibrations_part_at_300_k_w_per_m_k": 0.48, "total_by_temperature_w_per_m_k": {"100 K": 1.74, "150 K": 2.48, "200 K": 3.19, "250 K": 3.88, "300 K": 4.56, "400 K": 5.93, "500 K": 7.32, "600 K": 8.74}}, "thermopower": {"method": "The same Kubo–Greenwood sums, in r²SCAN without spin, by our plane-wave PAW DFT code.", "known_error": "It isn't converged in the mesh or the broadening, and halving or doubling that flipped its sign in about a third of 270 alloys. In three papers' nine glasses, eight of them based on Ca or Ga, its sign was right, and its root-mean-square error was 4 µV/K, against 6 for guessing zero. It didn't follow their changes with composition.", "at_300_k_microvolt_per_k": -1.2, "its_standard_error_over_the_cells": 2.0, "at_other_broadenings_microvolt_per_k": {"0.05 eV": -0.2, "0.2 eV": -1.5}}, "density_of_states": {"method": "Our sums over the same levels, in r²SCAN without spin, by our plane-wave PAW DFT code, each broadened by exp(−x²/s²) with s = 0.15 eV, and counting both spins.", "known_error": "It wasn't checked against measurements. A measured Sommerfeld coefficient is larger than the bare one, by the electrons' coupling to vibrations and spins.", "at_the_fermi_level_per_ev_and_atom": 0.4, "bare_sommerfeld_coefficient_mj_per_k2_and_mole_of_atoms": 0.95, "by_depth_below_the_fermi_level_per_ev_and_atom": {"0.5 eV": 0.46, "1 eV": 0.52, "1.5 eV": 0.58, "2 eV": 0.64, "2.5 eV": 0.71, "3 eV": 0.73, "3.5 eV": 0.73, "4 eV": 0.69, "4.5 eV": 0.61, "5 eV": 0.49, "5.5 eV": 0.41, "6 eV": 0.33, "6.5 eV": 0.29, "7 eV": 0.24, "7.5 eV": 0.2, "8 eV": 0.21}}, "thermodynamics": {"method": "Our harmonic sums over the modes of cells 1 and 2, in r²SCAN without spin, by our plane-wave PAW DFT code, at constant volume and with no part for electrons or spins.", "known_error": "They weren't checked against measurements. They leave out anharmonicity, expansion, the glass transition and the configurational entropy.", "heat_capacity_j_per_g_k": {"100 K": 0.104, "150 K": 0.139, "200 K": 0.164, "250 K": 0.183, "300 K": 0.197, "400 K": 0.214, "500 K": 0.224, "600 K": 0.231}, "vibrational_entropy_at_300_k_j_per_k_and_mole_of_atoms": 24.3, "zero_point_energy_mev_per_atom": 59.3}, "run_times": ["r²SCAN ground state and Kubo–Greenwood sums in our DFT code, 6 runs (100 atoms): 120 to 138 s each on 16 vCPUs (AMD EPYC).", "r²SCAN relaxation, perturbation theory and Allen–Feldman sums in our DFT code, 2 runs (100 atoms): 455 to 538 s each on 16 vCPUs (AMD EPYC)."]}